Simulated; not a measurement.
{"formula": "Y4Al2O9", "space_group": "P2_1/c", "property": "surface energy and band edges", "of": {"face": "(1 1 0)", "termination": "O (out of 3 O), with Y at 0.14 Å, 2 O (out of 3 O) at 0.64 Å and O at 0.82 Å beneath it as cut"}, "method": {"name": "r²SCAN on a slab, with HSE06 for the band edges that are marked so", "program": "dft", "known_error": "In our tests on ten faces, ionisation energies were on average 0.4 eV off in HSE06 and 0.8 in r²SCAN, and up to 1.1 and 1.7 too low (MgO), and seven faces' affinities 0.3 and 0.4 eV off on average, and up to 0.9 and 1.2; the surface energy is untested."}, "notes": ["The band edges are the crystal's own, and leave out the face's states in the gap.", "The cut isn't flat, but goes round some atoms.", "The cut breaks 15.8 Y–O (2.20 to 2.72 Å) bonds per nm², for the two new faces together.", "The slab is bare and stoichiometric. A learned potential (PET-OMat) chose its cut and starting positions, from which r²SCAN relaxed it, with its middle held. A reconstruction may have been missed.", "The remaining notes are on the crystal's structure and ground state.", "The gap in r²SCAN is typically 20 to 30% too narrow, by our tests."], "structure": {"cell": {"a": 7.347, "b": 10.415, "c": 11.135, "beta": 108.35}, "sites": [["Y", "4e", 0.0852, 0.117, 0.4117], ["Y", "4e", 0.2321, 0.6118, 0.7131], ["Y", "4e", 0.2764, 0.0941, 0.8051], ["Y", "4e", 0.4092, 0.6326, 0.0587], ["Al", "4e", 0.0883, 0.6801, 0.3842], ["Al", "4e", 0.4551, 0.1748, 0.1243], ["O", "4e", 0.0258, 0.5244, 0.3293], ["O", "4e", 0.0332, 0.2286, 0.7477], ["O", "4e", 0.1134, 0.7366, 0.5366], ["O", "4e", 0.1891, 0.0033, 0.6064], ["O", "4e", 0.3185, 0.7228, 0.3824], ["O", "4e", 0.3218, 0.2366, 0.9779], ["O", "4e", 0.3334, 0.0002, 0.3911], ["O", "4e", 0.4329, 0.0104, 0.1414], ["O", "4e", 0.4759, 0.2418, 0.7659]], "relaxed_in": "r²SCAN", "starting_structure": "a calculated one from the Materials Project", "slab": {"atoms": 180, "thickness_A": 17.4, "surface_cell": {"a": 11.14, "b": 12.75, "gamma": 100.5}}}, "values": {"surface_energy_J_per_m2": 1.28, "ionisation_energy_eV": 6.23, "electron_affinity_eV": 1.08, "ionisation_energy_hse06_eV": 6.95, "electron_affinity_hse06_eV": 0.83, "gap_at_face_eV": 3.73, "filled_surface_states_above_valence_top_eV": 0.77, "empty_surface_states_below_conduction_bottom_eV": 0.65, "tensile_surface_stress_averaged_over_directions_N_per_m": 0.7, "outer_atoms_move_out_from_slab_middle_A": {"O": -0.38}}, "ground_state": {"method": "r²SCAN", "program": "dft", "energy_above_hull_meV_per_atom": 22, "magnetic_order": "none"}, "run_times": {"this_property": ["The learned potential PET-OMat, first guess at the structure, which DFT may not use (60 atoms): 20 s on 4 vCPUs (AMD EPYC).", "The learned potential PET-OMat, screening and relaxations of candidate slabs, 5 runs: from 7 s (at most 128 atoms) to 16 min (at most 128 atoms, 8 faces) on 16 vCPUs, summing to 37 min.", "r²SCAN relaxation in a fixed cell, 6 runs (cell with vacuum): from 88 s (120 atoms, 4 k-points, 6 steps) to 4.0 min (300 atoms, 2 k-points, 7 steps) on 16 vCPUs (AMD EPYC), summing to 15 min.", "r²SCAN single point, 12 runs: from 17 s (60 atoms, 24 k-points) to 2.0 min (180 atoms, 6 k-points, cell with vacuum) on 16 vCPUs (AMD EPYC), summing to 11 min.", "r²SCAN single point with band energies, 4 runs: from 13 s (60 atoms, 12 k-points, bands at 1 k-point) to 6.5 min (300 atoms, 2 k-points, bands at 10 k-points, cell with vacuum) on 16 vCPUs (AMD EPYC), summing to 13 min.", "r²SCAN single point with band energies (60 atoms, 6 k-points, bands at 1 k-point): 26 s on 4 vCPUs (AMD EPYC).", "HSE06 single point with band energies (60 atoms, 6 k-points, bands at 1 k-point): 36 s on 32 vCPUs (AMD EPYC).", "HSE06 single point, 2 runs (120 atoms, 2 k-points, cell with vacuum): 20 to 79 min each on 32 vCPUs (AMD EPYC).", "HSE06 single point, out of memory (180 atoms, 2 k-points, cell with vacuum): 86 s on 16 vCPUs (AMD EPYC).", "Together these used 73 vCPU-hours.", "These runs were for 3 cuts of its faces together."]}}